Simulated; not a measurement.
{"material": "amorphous SiO₂/largely crystalline HfO₂ with an oxide layer of 75% Ag and 25% C", "family": "dipole layers between amorphous silica and largely crystalline hafnia", "design": {"dopant": "C", "codopant": "Ag", "share": 75}, "added_cations_1e14_per_cm2": {"Ag": 5.44, "C": 1.81}, "method": "Learned potentials made this structure. NEP89 quenched the two films, and PET-MAD relaxed them, and then, with every mass set to 25 u, melted the middle of the stack at 5000 K, held it at 3200 K for 4.5 ps, cooled it to 1400 K in 9 ps and then to 100 K, and relaxed it. r²SCAN at 500 eV (PAW, Γ point, dipole correction) then relaxed it for up to 12 steps, towards 0.12 eV/Å. Atoms tagged 0 stayed where the potentials put them, and those tagged 2 moved as one body. The undoped stacks' and crystalline oxides' values were calculated beforehand in the DFT code, with the same PAW files. A threshold shift is the vacuum step of a blank, which is the same stack with a layer of HfO₂, less this stack's. In trials with C alone, no chain of bonds joined the silica to the hafnia in 12 of 16 cells. The shift of such a cell is that of two separate faces with the oxide between them, and not of a bonded gate stack. About half of the carbon was free CO₂.", "check_against_measurements": "This method missed its check: for six elements, differences between mean shifts were 0.32 V off, where 0.25 was allowed and predicting no change gives 0.44. That supports a large change's direction, and not its size. The other quantities are unchecked. No measured shift was compared for Ag. No measured shift was compared for C.", "limits": "There is no silicon channel, gate metal or fixed charge, and the layer was put at the interface by hand. The potentials have no explicit long-range electrostatics. PET-MAD's energies favour large dipoles more than r²SCAN's do, so it probably exaggerates differences between layers. The slab's free faces can set its gap. The melt's height is fixed by an assumed volume for each oxide, which the added thickness mostly repeats.", "note": "This is one small glass. Its step scatters from glass to glass by 0.6 to 1.2 V, depending on the layer, so only the mean of many is a prediction. A state's shares are as the DFT code divides it among the atoms, and another division would give other shares.", "zero_of_the_shifts": "The blank only adds HfO₂ to HfO₂, which should shift nothing, yet its vacuum step lies 0.26 ± 0.05 V from that of the stack with no layer, for an unknown cause. So the zero of these shifts is unsure by about that much, and those from the blank were mostly more negative than the measured ones.", "threshold_shift_of_all_cells_V": {"mean": -0.906, "standard_error": 0.093, "cells": 125, "mean_from_the_stack_with_no_layer": -0.631}, "r2SCAN": {"vacuum_step_hafnia_less_silica_eV": -0.881, "slab_gap_eV": 2.046, "highest_filled_state_shares": {"O": 0.46, "Si": 0.0, "Hf": 0.01, "Ag": 0.52, "C": 0.01}, "lowest_empty_state_shares": {"O": 0.38, "Si": 0.03, "Hf": 0.03, "Ag": 0.56, "C": 0.0}, "threshold_shift_V": -0.087, "largest_force_left_eV_per_angstrom": 0.767, "dopants": {"Ag": {"effective_coordination_number": 3.45, "oxygen_bond_angstrom": 2.344, "share_of_its_oxygens_on_Si": 0.35, "share_of_its_oxygens_on_Hf": 0.53}, "C": {"effective_coordination_number": 2.99, "oxygen_bond_angstrom": 1.284, "share_of_its_oxygens_on_Si": 0.0, "share_of_its_oxygens_on_Hf": 0.5}}, "Si_O_Si_bridges": 48, "oxygens_on_one_Si": 1, "O_O_bonds": 0}, "structure_from_the_learned_potentials": {"cell_angstrom": [10.5, 10.5, 29.0], "elements": "O O O Si O O Si O O Si Si Si O O Si Si O Si O Si O Si Si Si O O Si O Si O O O Si Si O O Si O O Si O O Si O O O O O O O O O O Si O Si Si O O Si O O O O O O O O Si O O O O Hf Hf O O O O O O O O Hf Hf O O Hf O O O Hf O O O O Hf Hf O O O O Hf O Hf O O O Hf O Hf Hf O O O O O Hf Hf Hf O O O Hf Hf O O Hf O Hf O O O Hf O Hf O O O O Hf O Hf O Ag O C O Ag C Ag Ag Ag Ag O O O O O", "tags": "011011110011110001000010000011011101011110111101000011001110011110001010212112212221211212111111112222111222212212111221122122111222221121122211111111111111111", "positions_angstrom": [[9.99, 1.163, 5.374], [6.577, 1.388, 10.646], [4.189, 8.924, 12.926], [6.334, 0.602, 7.164], [10.111, 8.266, 9.354], [7.795, 5.298, 12.436], [8.279, 3.891, 11.836], [0.497, 9.238, 11.494], [8.33, 4.993, 7.867], [7.31, 4.896, 9.131], [0.037, 1.658, 9.236], [4.208, 8.467, 9.837], [8.348, 9.79, 10.715], [0.785, 2.632, 10.273], [10.016, 8.405, 7.755], [2.273, 7.023, 6.984], [2.165, 5.665, 6.086], [7.462, 6.654, 11.614], [5.89, 4.426, 8.45], [10.462, 2.546, 6.163], [2.137, 4.033, 8.155], [7.879, 7.685, 5.941], [3.747, 4.309, 11.7], [8.198, 4.75, 6.25], [9.816, 9.944, 7.254], [5.176, 10.099, 6.612], [4.969, 8.501, 6.834], [7.59, 0.715, 6.145], [6.02, 2.062, 12.008], [7.132, 6.264, 10.038], [8.616, 7.689, 7.378], [4.834, 3.117, 11.746], [0.805, 3.901, 11.243], [9.544, 8.703, 10.8], [2.608, 6.528, 8.509], [7.931, 3.866, 10.236], [9.007, 10.452, 5.929], [2.173, 3.888, 12.175], [3.595, 4.686, 10.145], [7.7, 0.536, 9.887], [2.719, 0.178, 11.618], [3.49, 7.952, 6.389], [4.624, 7.216, 12.66], [8.879, 7.502, 11.641], [8.996, 1.457, 9.632], [5.232, 0.803, 12.739], [8.546, 9.016, 5.177], [9.905, 3.854, 12.062], [6.987, 0.029, 8.529], [0.841, 7.789, 7.033], [8.214, 6.169, 5.407], [1.482, 3.083, 5.802], [4.161, 7.334, 10.979], [4.291, 10.202, 11.963], [6.249, 7.796, 6.096], [5.566, 3.624, 7.051], [2.328, 5.156, 9.292], [6.273, 7.367, 12.422], [0.921, 0.315, 9.448], [2.477, 4.132, 6.57], [10.492, 2.224, 7.746], [7.4, 2.737, 12.599], [4.926, 9.778, 10.53], [2.636, 8.954, 9.636], [5.252, 3.18, 16.937], [5.664, 2.043, 7.364], [4.088, 3.887, 6.423], [4.992, 8.235, 8.423], [1.725, 9.939, 10.531], [6.736, 4.058, 6.003], [1.015, 5.214, 10.277], [9.41, 3.754, 5.82], [3.562, 0.392, 21.809], [3.48, 7.647, 16.046], [2.149, 5.649, 22.294], [4.24, 7.07, 14.32], [2.15, 9.013, 15.624], [8.77, 2.15, 23.774], [8.772, 9.146, 23.775], [2.299, 5.705, 20.087], [1.034, 0.399, 22.009], [6.285, 3.9, 22.009], [0.712, 9.15, 23.821], [6.477, 1.988, 18.262], [10.066, 0.398, 23.401], [10.493, 0.28, 18.203], [5.164, 0.391, 18.104], [2.15, 9.149, 22.294], [7.807, 3.508, 17.97], [8.771, 5.65, 23.776], [2.433, 0.404, 18.224], [8.857, 3.816, 19.624], [7.611, 2.09, 20.134], [2.142, 2.658, 14.954], [8.111, 5.651, 20.128], [2.727, 7.596, 18.128], [3.853, 7.307, 19.778], [9.037, 0.355, 19.685], [8.813, 7.393, 21.817], [3.52, 9.146, 23.767], [8.814, 0.394, 21.818], [0.711, 2.15, 23.822], [8.867, 7.488, 19.602], [2.415, 9.175, 20.186], [1.136, 2.091, 18.51], [6.286, 0.401, 22.009], [3.56, 3.896, 21.811], [1.032, 3.899, 22.006], [4.813, 7.399, 23.396], [10.169, 9.128, 20.028], [7.402, 9.15, 22.302], [2.148, 2.15, 22.294], [4.958, 8.971, 19.717], [5.959, 2.149, 23.822], [2.234, 5.953, 16.265], [4.821, 5.623, 19.433], [7.704, 0.307, 18.145], [4.813, 0.398, 23.394], [10.066, 3.898, 23.4], [1.452, 5.667, 18.152], [2.43, 2.117, 20.174], [1.035, 7.398, 22.008], [6.287, 7.4, 22.011], [3.772, 3.934, 19.711], [4.813, 3.898, 23.395], [5.96, 5.648, 23.823], [5.164, 8.472, 16.784], [1.123, 9.141, 18.637], [0.133, 7.238, 18.434], [7.4, 2.15, 22.301], [3.518, 2.147, 23.764], [3.52, 5.65, 23.766], [0.713, 5.648, 23.82], [10.066, 7.398, 23.4], [4.244, 5.525, 12.587], [6.406, 9.178, 18.278], [3.562, 7.394, 21.809], [4.951, 2.329, 19.648], [7.626, 9.164, 20.174], [8.811, 3.897, 21.818], [7.401, 5.65, 22.303], [5.96, 9.151, 23.822], [3.845, 0.421, 19.63], [10.141, 2.14, 19.852], [2.552, 0.602, 15.516], [2.509, 3.79, 18.166], [1.01, 2.931, 15.465], [0.241, 3.835, 14.981], [1.653, 5.436, 14.046], [5.656, 2.626, 15.82], [3.842, 4.585, 15.462], [1.442, 9.04, 13.597], [5.326, 10.208, 15.223], [8.907, 3.722, 16.163], [10.49, 4.362, 18.546], [6.499, 1.644, 15.992], [5.254, 3.018, 14.705], [7.747, 7.733, 18.041], [0.601, 2.269, 16.508]]}, "structure_after_r2SCAN": {"cell_angstrom": [10.5, 10.5, 29.0], "elements": "O O O Si O O Si O O Si Si Si O O Si Si O Si O Si O Si Si Si O O Si O Si O O O Si Si O O Si O O Si O O Si O O O O O O O O O O Si O Si Si O O Si O O O O O O O O Si O O O O Hf Hf O O O O O O O O Hf Hf O O Hf O O O Hf O O O O Hf Hf O O O O Hf O Hf O O O Hf O Hf Hf O O O O O Hf Hf Hf O O O Hf Hf O O Hf O Hf O O O Hf O Hf O O O O Hf O Hf O Ag O C O Ag C Ag Ag Ag Ag O O O O O", "tags": "011011110011110001000010000011011101011110111101000011001110011110001010212112212221211212111111112222111222212212111221122122111222221121122211111111111111111", "positions_angstrom": [[9.99, 1.163, 5.374], [6.6, 1.265, 10.842], [4.033, 8.786, 12.827], [6.334, 0.602, 7.164], [10.141, 8.247, 9.348], [7.746, 5.277, 12.396], [8.31, 3.884, 11.804], [0.5, 9.226, 11.502], [8.33, 4.993, 7.867], [7.31, 4.896, 9.131], [-0.003, 1.646, 9.235], [4.189, 8.439, 9.815], [8.348, 9.718, 10.691], [0.724, 2.64, 10.26], [10.016, 8.405, 7.755], [2.273, 7.023, 6.984], [2.165, 5.665, 6.086], [7.505, 6.644, 11.566], [5.89, 4.426, 8.45], [10.462, 2.546, 6.163], [2.137, 4.033, 8.155], [7.879, 7.685, 5.941], [3.781, 4.183, 11.616], [8.198, 4.75, 6.25], [9.816, 9.944, 7.254], [5.176, 10.099, 6.612], [4.969, 8.501, 6.834], [7.59, 0.715, 6.145], [6.044, 2.025, 12.238], [7.16, 6.278, 9.997], [8.616, 7.689, 7.378], [4.845, 2.987, 11.67], [0.818, 3.902, 11.225], [9.565, 8.672, 10.792], [2.608, 6.528, 8.509], [7.955, 3.864, 10.209], [9.007, 10.452, 5.929], [2.211, 3.815, 12.093], [3.632, 4.635, 10.082], [7.664, 0.501, 9.942], [2.699, 0.178, 11.619], [3.49, 7.952, 6.389], [4.688, 7.139, 12.528], [8.942, 7.444, 11.627], [8.964, 1.417, 9.631], [5.205, 0.639, 12.805], [8.546, 9.016, 5.177], [9.932, 3.938, 12.058], [6.987, 0.029, 8.529], [0.841, 7.789, 7.033], [8.214, 6.169, 5.407], [1.482, 3.083, 5.802], [4.197, 7.234, 10.878], [4.245, 10.133, 11.954], [6.249, 7.796, 6.096], [5.566, 3.624, 7.051], [2.351, 5.151, 9.284], [6.308, 7.413, 12.302], [0.911, 0.318, 9.454], [2.477, 4.132, 6.57], [10.492, 2.224, 7.746], [7.544, 2.69, 12.563], [4.9, 9.73, 10.53], [2.615, 8.927, 9.66], [5.686, 3.157, 16.308], [5.664, 2.043, 7.364], [4.088, 3.887, 6.423], [4.992, 8.235, 8.423], [1.706, 9.934, 10.534], [6.736, 4.058, 6.003], [1.055, 5.227, 10.281], [9.41, 3.754, 5.82], [3.958, 0.431, 21.41], [3.708, 7.743, 15.808], [2.545, 5.688, 21.895], [4.551, 6.961, 14.218], [2.232, 9.062, 15.67], [9.166, 2.189, 23.374], [9.168, 9.185, 23.376], [2.711, 5.723, 19.727], [1.43, 0.438, 21.61], [6.681, 3.939, 21.61], [1.108, 9.189, 23.422], [6.868, 2.02, 17.81], [10.462, 0.437, 23.002], [10.887, 0.358, 17.81], [5.551, 0.425, 17.68], [2.546, 9.188, 21.895], [8.18, 3.543, 17.539], [9.167, 5.689, 23.377], [2.837, 0.474, 17.822], [9.207, 3.849, 19.226], [7.976, 2.126, 19.711], [2.651, 2.77, 14.704], [8.469, 5.688, 19.728], [3.1, 7.595, 17.834], [4.285, 7.344, 19.415], [9.43, 0.402, 19.281], [9.209, 7.432, 21.417], [3.916, 9.186, 23.368], [9.21, 0.433, 21.419], [1.107, 2.189, 23.423], [9.25, 7.524, 19.186], [2.796, 9.249, 19.777], [1.514, 2.156, 18.138], [6.682, 0.44, 21.609], [3.956, 3.935, 21.412], [1.428, 3.938, 21.607], [5.209, 7.438, 22.996], [10.543, 9.175, 19.582], [7.798, 9.189, 21.902], [2.544, 2.189, 21.894], [5.358, 9.026, 19.349], [6.355, 2.188, 23.423], [2.521, 6.039, 15.958], [5.231, 5.66, 19.049], [8.095, 0.356, 17.731], [5.209, 0.437, 22.995], [10.462, 3.937, 23.001], [1.812, 5.7, 17.815], [2.83, 2.162, 19.78], [1.431, 7.437, 21.609], [6.683, 7.439, 21.611], [4.159, 3.987, 19.325], [5.209, 3.938, 22.996], [6.356, 5.687, 23.424], [5.457, 8.472, 16.504], [1.509, 9.193, 18.182], [0.495, 7.259, 18.054], [7.796, 2.189, 21.901], [3.914, 2.186, 23.365], [3.916, 5.689, 23.366], [1.109, 5.687, 23.421], [10.462, 7.437, 23.001], [4.272, 5.432, 12.491], [6.808, 9.226, 17.904], [3.958, 7.434, 21.41], [5.338, 2.393, 19.159], [8.002, 9.206, 19.763], [9.207, 3.936, 21.419], [7.797, 5.689, 21.903], [6.356, 9.19, 23.423], [4.23, 0.463, 19.228], [10.511, 2.19, 19.476], [2.924, 0.639, 15.291], [2.901, 3.844, 17.78], [1.501, 3.056, 15.158], [0.773, 4.006, 14.71], [1.982, 5.743, 13.745], [6.082, 2.475, 15.284], [4.319, 4.672, 15.09], [1.451, 9.036, 13.633], [5.636, 10.052, 14.956], [9.377, 3.937, 15.821], [10.854, 4.388, 18.19], [6.923, 1.536, 15.509], [5.596, 2.723, 14.131], [8.138, 7.781, 17.618], [1.009, 2.332, 16.134]]}, "run_times": ["melt and quench of 2 cells with the learned potential PET-MAD, 64 runs (159 atoms): 2,135 to 7,452 s each on 4 vCPUs (AMD EPYC, Intel Xeon).", "r²SCAN relaxation, 126 runs (159 atoms): 114 to 886 s each on 16 vCPUs (AMD EPYC, Intel Xeon).", "HSE06 single point, 4 runs (159 atoms): 567 to 666 s each on 16 vCPUs (AMD EPYC, Intel Xeon)."]}